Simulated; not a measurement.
{"formula": "EuNi9Si2", "space_group": "I4_1/amd", "property": "relaxed structure and formation energy", "method": {"name": "r²SCAN", "program": "dft", "known_error": "On alloys and other crystals with few anions or none in our tests, it missed measured formation enthalpies by 0.05 eV per atom and volumes by 1.5% on average. Its competing phases and elements may have used any of our builds. Put on one zero, their energies agreed within 0.13 meV per atom in nine of ten, but about one magnetic run in fifty ended in another state."}, "notes": ["A learned potential took the relaxation's first steps, and DFT finished it. No distortion of lower symmetry was looked for, except any that an order of spins or orbitals brings, so the crystal may be unstable against one.", "The hull is built from a list of measured and predicted phases of these elements, in the same method. Most of those were relaxed by a learned potential and then loosely by DFT, which in a few left the potential's cell as it was.", "In our tests the cohesive energies of 22 transition metals missed by 0.4 eV per atom on average, and a compound carries its elements' errors in proportion.", "The states at the Fermi level are averaged over about 0.1 eV.", "A label such as Ni1 counts that element's sites, in the structure's order.", "Our list of phases has no other structure of this formula, so none was compared.", "r²SCAN puts Eu's filled 4f levels too high, which narrows the gap of a compound of divalent Eu or closes it, and its volume can be 5% too small. It also binds trivalent Eu too weakly, by about 0.6 eV for each Eu atom beyond its usual error, in our test against measurement.", "r²SCAN can choose the wrong magnetic order in a metal."], "caution": "Some of these results are doubtful; see the notes after them.", "structure": {"origin_choice": 2, "cell": {"a": 9.721, "c": 6.156}, "sites": [["Eu", "4a", 0, 0.75, 0.125], ["Ni", "4b", 0, 0.25, 0.375], ["Ni", "32i", 0.1248, 0.0465, 0.1883], ["Si", "8d", 0, 0, 0.5]], "relaxed_in": "r²SCAN", "before_relaxation": {"source": "a calculated one from the Materials Project", "space_group": "I4_1/amd", "origin_choice": 2, "cell": {"a": 9.801, "c": 6.203}, "sites": [["Eu", "4a", 0, 0.75, 0.125], ["Ni", "4b", 0, 0.25, 0.375], ["Ni", "32i", 0.1242, 0.0461, 0.1874], ["Si", "8d", 0, 0, 0.5]]}}, "values": {"formation_energy_eV_per_atom": -0.372, "energy_above_hull_meV_per_atom": 0, "cohesive_energy_eV_per_atom": 4.82, "band_gap_eV": 0.0, "states_at_fermi_level_per_eV_per_atom": 1.08, "unenhanced_sommerfeld_coefficient_mJ_per_K2_per_mol_of_atoms": 2.55, "density_g_per_cm3": 8.41, "volume_Å3_per_atom": 12.12, "magnetic_order": "ferromagnetic", "kind_of_order_is_decided_in_this_method": false, "net_moment_μB_per_formula_unit": 5.92, "dimensions_of_bonding": 3, "is_polar": false, "nearest_neighbours_Å": {"Ni–Si": 2.31, "Eu–Ni": 3.02}, "neighbours": {"Eu": "18 Ni (8 at 3.02, 2 at 3.08 and 8 at 3.15 Å) and 4 Si at 3.35 Å", "Ni1": "4 Si at 2.55 Å, 8 Ni at 2.59 Å and 2 Eu at 3.08 Å", "Ni2": "2 Si at 2.31 and 2.35 Å, 8 Ni at 2.40 to 2.59 Å and 2 Eu at 3.02 and 3.15 Å", "Si": "10 Ni (4 at 2.31, 4 at 2.35 and 2 at 2.55 Å) and 2 Eu at 3.35 Å"}, "shortest_distances_of_other_pairs_Å": {"Si–Si": 3.77}, "lowest_mixture_of_other_formulas": [{"formula": "Eu2Ni8Si3", "space_group": "P4_2/nmc", "share_of_atoms": 0.542, "formation_energy_eV_per_atom": -0.528, "structure_is_from": "the Materials Project"}, {"formula": "Ni", "share_of_atoms": 0.292}, {"formula": "Ni3Si", "space_group": "Pm-3m", "share_of_atoms": 0.167, "formation_energy_eV_per_atom": -0.437, "structure_is_from": "the Materials Project"}], "energy_above_that_mixture_meV_per_atom": -13}, "notes_on_the_results": {"notes": ["The formation energy is relative to distorted bcc Eu (antiferromagnetic in r²SCAN), ferromagnetic fcc Ni and diamond Si.", "The relaxed crystal is itself among the listed phases, one from the Materials Project, and the Materials Project or the COD lists a sample in its space group.", "The magnetic order is undecided, since the lowest states are too close to rank with confidence."]}, "run_times": {"relaxation_and_ground_state": ["The learned potential PET-OMat, first guess at the structure, which DFT may not use (24 atoms): 8 s on 4 vCPUs (AMD EPYC).", "r²SCAN single point (24 atoms, 32 k-points, spin-polarised): 56 s on 4 vCPUs (Intel Xeon).", "r²SCAN single point, 8 runs (spin-polarised): from 9 s (24 atoms, 108 k-points, light settings) to 7.0 min (48 atoms, 108 k-points, light settings) on 16 vCPUs, summing to 17 min.", "r²SCAN relaxation (24 atoms, 160 k-points, spin-polarised, 5 steps): 43 s on 16 vCPUs (Intel Xeon).", "r²SCAN single point with band energies (24 atoms, 320 k-points, bands at 84 k-points, spin-polarised): 94 s on 16 vCPUs (Intel Xeon).", "Together these used 5.3 vCPU-hours."]}}